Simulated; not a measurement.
{"formula": "SrCo2Fe(PO4)3", "space_group": "Imma", "property": "relaxed structure and formation energy", "method": {"name": "r²SCAN+U (U = 2.3 eV on Co and 2.5 eV on Fe)", "program": "dft", "known_error": "On oxides and halides with a U in our tests, it missed measured formation enthalpies by 0.03 eV per atom and volumes by 1% on average. Its competing phases and elements may have used one too. Put on one zero, their energies agreed within 0.13 meV per atom in nine of ten, but about one magnetic run in fifty ended in another state."}, "notes": ["A learned potential took the relaxation's first steps, and DFT finished it. No distortion of lower symmetry was looked for, except any that an order of spins or orbitals brings, so the crystal may be unstable against one.", "The hull is built from a list of measured and predicted phases of these elements, in the same method. Most of those were relaxed by a learned potential and then loosely by DFT, which in a few left the potential's cell as it was.", "The energies of the metals with a U, and of O₂, F₂ and Cl₂, each have a shift that is fitted to measured formation enthalpies.", "A label such as P1 counts that element's sites, in the structure's order.", "Our list of phases has no other structure of this formula, so none was compared.", "Its gap is called direct or indirect in the zone of the magnetic cell, which is twice as large as the crystal's primitive cell and folds its bands.", "In our tests on oxides, the gap in r²SCAN with a U missed measured ones by 0.5 eV on average, and was about as often too wide as too narrow.", "r²SCAN+U can choose the wrong magnetic order, or give one to a crystal that really has none."], "caution": "Some of these results are doubtful; see the notes after them.", "values": {"formation_energy_eV_per_atom": -2.399, "energy_above_hull_meV_per_atom": 0, "band_gap_eV": 1.8, "gap_is_direct": true, "least_direct_gap_eV": 1.8, "density_g_per_cm3": 3.99, "volume_Å3_per_atom": 11.97, "magnetic_order": "antiferromagnetic", "kind_of_order_is_decided_in_this_method": true, "net_moment_μB_per_formula_unit": 0.0, "dimensions_of_bonding": 3, "is_polar": false, "nearest_neighbours_Å": {"P–O": 1.52, "Fe–O": 1.97, "Co–O": 2.09, "Sr–O": 2.66}, "neighbours": {"Sr": "8 O (2 at 2.66 and 6 at 2.67 Å)", "Co": "6 O (4 at 2.09 and 2 at 2.13 Å) [CoO₆ octahedron, angles 70 to 104°]", "Fe": "6 O (4 at 1.97 and 2 at 2.10 Å) [FeO₆ octahedron, angles 86 to 94°]", "P1 and P2": "4 O at 1.52 to 1.57 Å", "O1": "1 P at 1.53 Å, 1 Fe at 2.10 Å (P–O–Fe 136°) and 1 Sr at 2.66 Å", "O2": "1 P at 1.55 Å, 2 Co at 2.09 Å and 1 Sr at 2.67 Å", "O3": "1 P at 1.57 Å, 1 Fe at 1.97 Å and 1 Co at 2.09 Å", "O4": "1 P at 1.52 Å, 1 Co at 2.13 Å (P–O–Co 135°) and 1 Sr at 2.67 Å"}, "shortest_distances_of_other_pairs_Å": {"Co–Co": 3.11, "Co–Fe": 3.55, "Sr–Co": 3.79}, "lowest_mixture_of_other_formulas": [{"formula": "SrCoP2O7", "space_group": "P2_1/c", "share_of_atoms": 0.579, "formation_energy_eV_per_atom": -2.644, "structure_is_from": "the Materials Project"}, {"formula": "CoFeO(PO4)", "space_group": "Pnma", "share_of_atoms": 0.421, "formation_energy_eV_per_atom": -2.024, "structure_is_from": "the Materials Project"}], "energy_above_that_mixture_meV_per_atom": -16}, "structure": {"cell": {"a": 10.425, "b": 13.293, "c": 6.563}, "sites": [["Sr", "4e", 0, 0.25, 0.4041], ["Co", "8g", 0.25, 0.6329, 0.25], ["Fe", "4a", 0, 0, 0], ["P", "4e", 0, 0.25, 0.9102], ["P", "8g", 0.25, 0.0722, 0.25], ["O", "8h", 0, 0.1564, 0.046], ["O", "8i", 0.1172, 0.25, 0.765], ["O", "16j", 0.1386, 0.0043, 0.7957], ["O", "16j", 0.2105, 0.1359, 0.4323]], "relaxed_in": "r²SCAN+U (U = 2.3 eV on Co and 2.5 eV on Fe)", "before_relaxation": {"source": "a calculated one from the Materials Cloud three-dimensional crystals database, as copied in the data set Massive Atomic Diversity", "space_group": "Imma", "cell": {"a": 10.203, "b": 13.093, "c": 6.498}, "sites": [["Sr", "4e", 0, 0.25, 0.4132], ["Co", "8g", 0.25, 0.6341, 0.25], ["Fe", "4a", 0, 0, 0], ["P", "4e", 0, 0.25, 0.9239], ["P", "8g", 0.25, 0.0713, 0.25], ["O", "8h", 0, 0.1548, 0.0626], ["O", "8i", 0.119, 0.25, 0.7716], ["O", "16j", 0.1374, 0.0094, 0.8017], ["O", "16j", 0.2066, 0.1357, 0.4346]]}}, "notes_on_the_results": {"notes": ["The formation energy is relative to fcc Sr (ferromagnetic in r²SCAN+U, unlike the real metal; the moments lower it by about 8 meV per atom), Co's fitted energy, Fe's fitted energy, black P (measured enthalpies start from red P or else from white P, which lies higher) and O₂'s fitted energy.", "Occupations of the d shells' natural orbitals, out of 1 for each spin, with U = 2.3 eV on Co and 2.5 eV on Fe: Co, majority 1.00 × 3, 0.99 × 2 and minority 1.00, 0.99, 0.11, 0.10, 0.03; Fe, majority 1.00 × 3, 0.99 × 2 and minority 0.25, 0.21, 0.11, 0.08, 0.06.", "The electrons with a U may settle in several states, and this is the lowest that a search found in this cell."]}, "run_times": {"relaxation_and_ground_state": ["The learned potential PET-OMat, first guess at the structure, which DFT may not use (38 atoms): 10 s on 4 vCPUs (AMD EPYC).", "r²SCAN+U single point, 25 runs (spin-polarised): from 8 s (38 atoms, 24 k-points, light settings) to 57 s (76 atoms, 48 k-points) on 16 vCPUs, summing to 9.6 min.", "r²SCAN+U single point (38 atoms, 24 k-points, light settings): 17 s on 4 vCPUs (AMD EPYC).", "r²SCAN+U search for the lowest filling of the orbitals, 2 runs (spin-polarised, light settings): 1.8 min (76 atoms, 4 k-points) and 4.8 min (38 atoms, 16 k-points) on 4 vCPUs (AMD EPYC).", "r²SCAN+U relaxation, 3 runs (spin-polarised): from 20 s (38 atoms, 24 k-points, 6 steps) to 45 s (76 atoms, 12 k-points, 5 steps) on 16 vCPUs (AMD EPYC), summing to 88 s.", "r²SCAN+U single point with band energies, 2 runs (76 atoms, 48 k-points, spin-polarised): 82 s (bands at 14 k-points) and 2.0 min (bands at 39 k-points) on 16 vCPUs (AMD EPYC).", "Together these used 4.3 vCPU-hours."]}}